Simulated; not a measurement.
{"formula": "NbN0.733S0.267", "space_group": "P-6m2", "property": "random alloy", "of": {"alloy": "NbN1-xSx", "x": 0.267}, "method": {"name": "r²SCAN on a special quasirandom cell of 60 atoms, at 0 K and without the entropy of mixing", "program": "The DFT code, and icet 4.0 for the arrangement", "known_error": "We have no test on such alloys, and in our tests on eight alloys of two metals, the mixing energy missed the measured or fitted one by 17 meV per atom on average, and by 48 in Cu–Au."}, "notes": ["Neither end member was found to have moments, and the cell was calculated without spin.", "The distances are means over each shared site's 6 nearest atoms.", "The formation energy is relative to bcc Nb, N₂ molecules and orthorhombic S₈."], "structure": {"cell": {"a": 3.064, "c": 2.986}, "sites": [["Nb", "1a", 0, 0, 0], [{"N": 0.733, "S": 0.267}, "1d", "1/3", "2/3", 0.5]], "relaxed_in": "r²SCAN", "starting_structure": "one between the relaxed NbN and NbS, both begun in the structure of NbN, which is a calculated one from the Materials Project"}, "values": {"mixing_energy_meV_per_atom": 173.2, "interaction_parameter_eV_per_shared_site": 1.771, "formation_energy_eV_per_atom": -1.089, "density_g_per_cm3": 7.64, "volume_Å3_per_atom": 12.14, "volume_above_vegards_law_percent": 1.0, "mean_nearest_neighbour_distances_Å": {"Nb–N": 2.28, "Nb–S": 2.41}}, "ground_state": {"method": "r²SCAN", "program": "dft", "energy_above_hull_meV_per_atom": 213}, "notes_on_the_results": {"notes": ["Among measured and predicted phases the hull is of NbN (P-62m), Nb3S4 (P6_3/m) and Nb2N (P-31m), and lies 40 meV per atom below the end members in this structure, from which the mixing energy is taken.", "The mixing energy takes the end members on the cell's own k-points, and would be 173.0 meV per atom with them on their usual meshes. In our tests on small cells of metals, the k-points left errors of up to 4 meV per atom in the mixing energy.", "The structure is the supercell's average, in NbN's symmetry, and the atoms lie up to 0.22 Å from its sites. A learned potential took the relaxation's first steps, and DFT finished it."]}, "run_times": {"this_property": ["r²SCAN single point, 4 runs (2 atoms): from 4 s (8×8×8 k-mesh, spin-polarised) to 5 s (2,940 k-points, spin-polarised, light settings) on 4 vCPUs, summing to 18 s.", "r²SCAN relaxation, 2 runs (2 atoms): 5 s (17×17×17 k-mesh, 6 steps) and 10 s (11,132 k-points, 4 steps) on 4 vCPUs (Intel Xeon 6975P-C).", "r²SCAN single point with band energies, 4 runs (2 atoms, 2,366 k-points): from 3 s (bands at 6 k-points) to 12 s (bands at 642 k-points) on 4 vCPUs, summing to 27 s.", "The learned potential PET-MAD, first guess at the structure, which DFT may not use (2 atoms): 12 s on 4 vCPUs (AMD EPYC).", "r²SCAN single point, 13 runs: from 5 s (2 atoms, 7×7×7 k-mesh, spin-polarised) to 52 s (2 atoms, 4,500 k-points) on 4 vCPUs (Intel Xeon), summing to 3.7 min.", "r²SCAN single point (60 atoms, 150 k-points): 4.5 min on 16 vCPUs (Intel Xeon).", "r²SCAN relaxation, 2 runs (2 atoms): 17 s (15×15×15 k-mesh, 6 steps) and 26 s (20×20×20 k-mesh, 4 steps) on 4 vCPUs (Intel Xeon).", "r²SCAN relaxation (60 atoms, 4×4×4 k-mesh, 5 steps): 3.8 min on 16 vCPUs (Intel Xeon).", "r²SCAN single point with band energies (2 atoms, 12×12×12 k-mesh, bands at 492 k-points): 12 s on 4 vCPUs (Intel Xeon).", "The learned potential PET-MAD, relaxations of the shaken end members, with the choice of their supercell (60 atoms): 33 s on 4 vCPUs (AMD EPYC).", "icet and the learned potential PET-MAD, search for a special quasirandom structure, and its relaxation to start DFT from (60 atoms): 26 s on 4 vCPUs (AMD EPYC).", "Together these used 2.7 vCPU-hours.", "Its runs, timed or not, include those on its pure end members."]}}